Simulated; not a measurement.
{"formula": "C5H9Br4FeN2", "space_group": "P2_1", "property": "electric field gradients and quadrupole couplings", "method": {"name": "r²SCAN+rVV10", "program": "dft", "known_error": "In our tests on 74 crystals, none a known magnet or with a U, 83 quadrupole couplings lay typically 10% from the measured ones, but small ones can be far off, and in four salts with nearly degenerate d orbitals Fe's Mössbauer splittings were mostly 1.6 to 3 times too large."}, "notes": ["The gradients are for atoms at rest. Vzz is the tensor's principal value of largest size. A coupling is the size of eQVzz/h, for the isotope's tabulated quadrupole moment Q (Stone, IAEA, INDC(NDS)-0833, 2021). A site's number counts its element's sites in the structure's order.", "The gradients are those of the magnetic state, whose order, uneven filling of the orbitals or slight distortion can give a site a gradient or an asymmetry that the structure's symmetry forbids. Where it makes a site's atoms differ, the largest is given. An NQR line leaves out the hyperfine field of that order, which would split it.", "Our tests had no ²H, and no ¹⁴N in a molecule. Where water or a CH₃, NH₃ or NH₄ group turns, a measured coupling is an average, and can be far smaller.", "The remaining notes are on the crystal's structure and ground state.", "Without a U, the gap in r²SCAN+rVV10 of a compound with moments on an open d shell can be several times too narrow.", "r²SCAN+rVV10 can choose the wrong magnetic order, or give one to a crystal that really has none."], "caution": "The crystal's structure or ground state is in some doubt; see the notes after the results.", "structure": {"cell": {"a": 6.684, "b": 14.039, "c": 6.483, "beta": 90.06}, "sites": [["N", "2a", 0.0877, 0, 0.46], ["N", "2a", 0.1228, 0.4002, 0.4088], ["H", "2a", 0.0998, 0.0672, 0.1742], ["H", "2a", 0.0264, 0.8753, 0.8787], ["H", "2a", 0.1754, 0.1381, 0.3875], ["H", "2a", 0.2758, 0.2954, 0.248], ["H", "2a", 0.1743, 0.459, 0.7108], ["H", "2a", 0.2952, 0.0057, 0.713], ["H", "2a", 0.336, 0.0464, 0.2927], ["H", "2a", 0.43, 0.386, 0.3522], ["H", "2a", 0.3243, 0.2986, 0.5189], ["Fe", "2a", 0.2385, 0.7069, 0.2294], ["C", "2a", 0.0263, 0.9129, 0.7341], ["C", "2a", 0.0832, 0.4536, 0.5739], ["C", "2a", 0.1814, 0.0673, 0.3194], ["C", "2a", 0.159, 0.9757, 0.6518], ["C", "2a", 0.3, 0.3412, 0.381], ["Br", "2a", 0.1032, 0.2188, 0.8523], ["Br", "2a", 0.2772, 0.6945, 0.586], ["Br", "2a", 0.3988, 0.8462, 0.1173], ["Br", "2a", 0.3687, 0.5681, 0.0775]], "relaxed_in": "r²SCAN+rVV10", "starting_structure": "a measured one from the Crystallography Open Database"}, "values": {"sites": {"N1": {"Vzz_1e21_V_per_m2": -4.11, "asymmetry": 0.07, "isotope": "14N", "quadrupole_coupling_size_MHz": 2.03, "highest_NQR_line_MHz": 1.56}, "N2": {"Vzz_1e21_V_per_m2": -4.23, "asymmetry": 0.08, "isotope": "14N", "quadrupole_coupling_size_MHz": 2.09, "highest_NQR_line_MHz": 1.61}, "H1": {"Vzz_1e21_V_per_m2": 2.75, "asymmetry": 0.1, "isotope": "2H", "quadrupole_coupling_size_MHz": 0.19, "highest_NQR_line_MHz": 0.147}, "H2": {"Vzz_1e21_V_per_m2": 2.9, "asymmetry": 0.09, "isotope": "2H", "quadrupole_coupling_size_MHz": 0.2, "highest_NQR_line_MHz": 0.155}, "H3": {"Vzz_1e21_V_per_m2": 2.75, "asymmetry": 0.08, "isotope": "2H", "quadrupole_coupling_size_MHz": 0.19, "highest_NQR_line_MHz": 0.147}, "H4": {"Vzz_1e21_V_per_m2": 2.74, "asymmetry": 0.09, "isotope": "2H", "quadrupole_coupling_size_MHz": 0.189, "highest_NQR_line_MHz": 0.146}, "H5": {"Vzz_1e21_V_per_m2": 2.84, "asymmetry": 0.12, "isotope": "2H", "quadrupole_coupling_size_MHz": 0.196, "highest_NQR_line_MHz": 0.153}, "H6": {"Vzz_1e21_V_per_m2": 2.86, "asymmetry": 0.1, "isotope": "2H", "quadrupole_coupling_size_MHz": 0.198, "highest_NQR_line_MHz": 0.153}, "H7": {"Vzz_1e21_V_per_m2": 2.74, "asymmetry": 0.08, "isotope": "2H", "quadrupole_coupling_size_MHz": 0.189, "highest_NQR_line_MHz": 0.146}, "H8": {"Vzz_1e21_V_per_m2": 2.77, "asymmetry": 0.08, "isotope": "2H", "quadrupole_coupling_size_MHz": 0.192, "highest_NQR_line_MHz": 0.147}, "H9": {"Vzz_1e21_V_per_m2": 2.73, "asymmetry": 0.08, "isotope": "2H", "quadrupole_coupling_size_MHz": 0.189, "highest_NQR_line_MHz": 0.145}, "Fe": {"Vzz_1e21_V_per_m2": 0.91, "asymmetry": 0.09}, "C1": {"Vzz_1e21_V_per_m2": -2.63, "asymmetry": 0.37}, "C2": {"Vzz_1e21_V_per_m2": -1.61, "asymmetry": 0.45}, "C3": {"Vzz_1e21_V_per_m2": 4.13, "asymmetry": 0.03}, "C4": {"Vzz_1e21_V_per_m2": -2.52, "asymmetry": 0.52}, "C5": {"Vzz_1e21_V_per_m2": 4.19, "asymmetry": 0.08}, "Br1": {"Vzz_1e21_V_per_m2": 19.1, "asymmetry": 0.07, "Vzz_axis": "towards a neighbouring Fe", "isotope": "79Br", "quadrupole_coupling_size_MHz": 143, "highest_NQR_line_MHz": 71.4}, "Br2": {"Vzz_1e21_V_per_m2": 19.4, "asymmetry": 0.06, "Vzz_axis": "towards a neighbouring Fe", "isotope": "79Br", "quadrupole_coupling_size_MHz": 145, "highest_NQR_line_MHz": 72.5}, "Br3": {"Vzz_1e21_V_per_m2": 20.3, "asymmetry": 0.06, "Vzz_axis": "towards a neighbouring Fe", "isotope": "79Br", "quadrupole_coupling_size_MHz": 151, "highest_NQR_line_MHz": 75.8}, "Br4": {"Vzz_1e21_V_per_m2": 20.3, "asymmetry": 0.11, "Vzz_axis": "towards a neighbouring Fe", "isotope": "79Br", "quadrupole_coupling_size_MHz": 151, "highest_NQR_line_MHz": 75.8}}}, "ground_state": {"method": "r²SCAN+rVV10", "program": "dft", "energy_above_hull_meV_per_atom": 167, "magnetic_order": "antiferromagnetic"}, "notes_on_the_results": {"notes": ["By Löwdin's projections, Br2's p orbital along the axis of Vzz holds 1.72 electrons, and the two across it 1.90 each on average; Br3's p orbital along the axis of Vzz holds 1.72 electrons, and the two across it 1.90 each on average; Br4's p orbital along the axis of Vzz holds 1.72 electrons, and the two across it 1.90 each on average. These counts move charge from anions to cations, so they compare only between sites with like neighbours, and to about 0.03 electron. In our tests an imbalance of under 0.2 electron followed the gradient poorly.", "The remaining notes are on the crystal's structure and ground state.", "The crystal's relaxation moved far from the starting structure.", "Its volume ends 7% smaller than in the measured structure from which it began. The calculation leaves out thermal and zero-point expansion."]}, "run_times": {"this_property": ["r²SCAN+rVV10 single point with electric field gradients (84 atoms, 32 k-points, spin-polarised): 3.9 min on 16 vCPUs (Intel Xeon).", "r²SCAN+rVV10 single point (84 atoms, 32 k-points, spin-polarised): 4.8 min on 16 vCPUs (Intel Xeon).", "Together these used 2.3 vCPU-hours."]}}